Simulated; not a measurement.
{"formula": "RbK2ZnCl5", "space_group": "I4/mcm", "property": "orbital make-up of the electronic states", "method": {"name": "r²SCAN+rVV10, with Löwdin's projections of the states", "program": "our DFT code", "known_error": "In our tests on 61 crystals, our DFT code and VASP agreed within 0.05 eV on a centre and 1 point on a share nine times in ten, but another choice of orbitals often changes a share by 10 to 60% of itself, and typically moves a centre by 0.1 eV, or by 0.3 for an early metal's d and 0.7 for a metal's p."}, "notes": ["Our DFT code projects the states on free atoms' orbitals, made orthogonal by Löwdin's method, and our own script averages over energy, so counts and shares are approximate.", "A shell's centre is the mean energy of the middle 80% of its filled states, over all its element's atoms, and its marks are the means around their 10% and 90% points. Its count includes its share of the bonds, so a formally empty shell has one too.", "In our tests against measurement (in arXiv:1505.05245 and arXiv:2007.11150), r²SCAN put the d states of Zn and Cd 1.6 to 3.2 eV too high.", "Energies are from the valence-band top, and states are counted down to −17 eV. A shell may have gaps between its marks, so its centre is a mean and needn't be a level. Weight in a distant band can pull a mark far out, and the centre too.", "The shares of the highest filled and the lowest empty state are means over any states that are degenerate with them. Those within 0.3 eV can differ, since a flatter band nearby can outweigh that state.", "These states are calculated without spin–orbit coupling, which would split Rb 4p.", "The remaining notes are on the crystal's structure and ground state.", "The gap of a halide in r²SCAN+rVV10 is typically 25 to 35% too narrow, by our tests."], "caution": "Some of these results are doubtful; see the notes after them.", "structure": {"cell": {"a": 8.402, "c": 13.883}, "sites": [["Rb", "4a", 0, 0, 0.25], ["K", "8h", 0.16, 0.66, 0], ["Zn", "4b", 0, 0.5, 0.25], ["Cl", "4c", 0, 0, 0], ["Cl", "16l", 0.1481, 0.6481, 0.3513]], "relaxed_in": "r²SCAN+rVV10", "starting_structure": "a calculated one from the Alexandria database"}, "values": {"filled_shells": {"Rb 4p": {"electrons_per_atom": 6.0, "centre_eV": -8.81, "lower_mark_eV": -8.9, "upper_mark_eV": -8.7}, "K 3p": {"electrons_per_atom": 6.0, "centre_eV": -11.61, "lower_mark_eV": -11.7, "upper_mark_eV": -11.4}, "Zn 3d": {"electrons_per_atom": 10.0, "centre_eV": -5.39, "lower_mark_eV": -5.5, "upper_mark_eV": -4.0}, "Cl 3p": {"electrons_per_atom": 5.7, "centre_eV": -1.48, "lower_mark_eV": -3.3, "upper_mark_eV": -0.2}}, "shares_within_0.3_eV_of_the_valence_band_top_percent": {"Cl 3p": 97, "the rest": 2}, "shares_within_0.3_eV_of_the_conduction_band_bottom_percent": {"Cl 3p": 10, "the rest": 90}, "shares_of_the_highest_filled_state_percent": {"Cl 3p": 99, "the rest": 1}, "shares_of_the_lowest_empty_state_percent": {"Cl 3p": 8, "the rest": 92}}, "ground_state": {"method": "r²SCAN+rVV10", "program": "our DFT code", "energy_above_hull_meV_per_atom": 0, "magnetic_order": "none"}, "notes_on_the_results": {"notes": ["The highest energy at which Rb 4p holds most of the states is −8.68 eV, and the next band begins 3.15 eV above that. The highest energy at which K 3p holds most of the states is −11.28 eV, and the next band begins 2.40 eV above that.", "The rest of the states lies in shells that aren't named, such as most elements' outer s, or in no orbital, as between the atoms. At the conduction-band bottom it is so large that the named shells are a poor description. Most metals' empty p shells aren't projected on, so their neighbours' counts and shares take in part of that weight."]}, "run_times": {"this_property": ["Our DFT code, r²SCAN+rVV10 single point with density of states (18 atoms, 4×4×4 k-mesh, 8×8×8 k-mesh for the density of states): 41 s on 16 vCPUs (Intel Xeon)."]}}